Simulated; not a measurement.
{"subject": "A step of wet etching: the Si–O bond of Si(OH)₃–OSiH₃, attacked in water by H₃O⁺ (hydrolysis), with 2 further water molecules", "context": "The cluster is a free molecule that stands for one site of SiO₂, with no lattice to hold it. The etchant is met in acid baths. Clusters and etchants are crossed systematically, so this needn't be a workable etch, and one step's rate isn't a film's etch rate.", "cluster_smiles": "O[Si:1](O)(O)[O:2][SiH3]", "etchant_smiles": "[OH3+:3]", "numbered_atoms": "1 is the centre, 2 leaves it, and 3 or an atom like it attacks. Protons on N, O, S and halogens are free to move, so the names are of the starting forms.", "total_charge": 1, "method": {"search": "A learned potential (OrbMol-v2), with a correction for the solvent that we fitted to DFT, searched at random for the complexes, intermediates and saddles, with protons passing directly or by way of the other molecules. It kept only paths on which the named etchant breaks the named bond, though a water may bind the centre too, and which leave the cluster's other bonds whole. So an attack by another of the molecules, on another bond or on a capping group may be faster. Most of that search ran on a quicker network that we taught to copy the potential, which then refined the lowest. All structures are closed shells, so no path by way of radicals, or of the solid's own electrons and holes, was searched.", "structures_and_vibrations": "B3LYP-D4 in PySCF, in a C-PCM continuum of water with SMD's radii (but at least 2 Å for metals), then converged the lowest candidates, followed each saddle downhill to both its ends by relaxations in short steps, and gave the vibrations, by differences of its forces. Its basis is def2-SVP on H to F, and def2-TZVP on heavier atoms without the main groups' f functions, with diffuse functions on N, chalcogens and halogens. Every structure, vibration and energy here is from DFT or beyond. ", "energies": "Final energies are single points by PySCF, in the def2-TZVPD basis with density fitting, in SMD's continuum of water at 25 °C, with SMD18's radii for Br and I and at least 2 Å for each metal. Elements past Kr have def2's scalar-relativistic core potentials, and there is no other relativity, no spin–orbit coupling and no counterpoise correction. The second continuum is C-PCM, with 1.2 times the van der Waals radii (1.32 Å for H, and at least 2.4 Å for metals) and no surface tensions. The values in a vacuum are on the same structures. There most ions with two or more negative charges don't bind their last electrons, which only the basis holds in. CCSD(T) is a composite estimate of its basis limit in a vacuum, with ωB97M-V's solvation energy added: Hartree–Fock in quadruple zeta, MP2's correlation extrapolated from triple and quadruple zeta (both by PySCF), and Psi4's DLPNO-CCSD(T) less its local MP2 in triple zeta, with its normal cut-offs, but for a tight one on pairs and looser ones on triples. The bases are jun-cc-pV(n+d)Z for H, B to F and Al to Cl, cc-pwCVnZ for the d block, and aug-cc-pwCVnZ less its highest diffuse shell for the heavier p block, with core potentials from Cu on. The d block's outer cores and the heavier p block's d shells are correlated, and other cores are frozen. On 14 small reactions of ours, the local approximation was 0.014 eV (0.6% of their mean size) from canonical CCSD(T) on average, and at most 0.04 eV (3%), and bound every complex a little too weakly.", "charges_and_bond_orders": "Charges, Wiberg's bond orders (both in intrinsic atomic orbitals) and frontier levels are ωB97M-V's in SMD. Atoms are numbered by their lines in that point's own structure, and angles are in degrees.", "free_energies": "A free energy adds to each method's energy the zero-point and thermal terms of a rigid rotor and harmonic oscillator, with Grimme's free-rotor entropy for soft modes, at 1 mol/L. Each state is the lowest arrangement that was found for it, with no symmetry number or entropy of conformers, so values are for one bond. Changes of conformer and of hydrogen bonds, the moves of protons away from an intermediate's centre or within the reactants' and products' complexes, and a metal's uptake of water are all taken to be fast.", "barriers_and_rates": "The barrier is the largest rise in free energy along the path, from the separate reactants, their complex, or any intermediate that is reached before that rise's top. B3LYP-D4, with estimated thermal terms, judges which minima off the path are so reached. But where such a minimum seemed deep enough to raise the barrier, and its way in lay within about 30 kJ/mol of that top, ωB97M-V at 25 °C settles it for all methods. Every method's barrier is along the path that is lowest by ωB97M-V, which needn't be its own lowest. Rates are Eyring's, with no tunnelling or recrossing. The continuum is that of pure water at 25 °C at every temperature, which is a rough stand-in for a hot or concentrated bath, and its own entropy is counted in the energy. Bringing molecules together costs a gas's entropy here, so a barrier from the separate reactants probably grows too fast with temperature, by roughly 15 kJ/mol in 100 K, and these rates give no reliable activation energy."}, "known_errors": "These calculations missed their check against measurements, in every method. On 31 measured rates of molecules in water, ωB97M-V's barriers are 13 kJ/mol (17%) off on average, which is over a hundredfold in rate. It orders 49 of 53 clearly different pairs of molecules' rates rightly, but its differences are about as far off as the measured ones are large. Against 19 etch rates of Si, Ge and their compounds, each taken as one site's barrier, it's 27 kJ/mol (30%) off, and orders only 16 of 21 clear pairs rightly, so it doesn't predict selectivities. Its 22 activation energies are 30 kJ/mol (51%) too low on average. No molecule tested an oxidation, fluoride's attack on Si, or any bond of Si or Ge but Si–O, and nothing tested HfO₂, ZrO₂, a low-k film or any III–V compound but AlN. For Si–O bonds, ωB97M-V's barriers are 13 kJ/mol (19%) too high on average for four methylsiloxanes with H₃O⁺ and OH⁻, but 30 (30%) too low against six etch rates of silica. H₃O⁺ has to stay beside the bond, and one of its own few waters attacks, so its barrier is probably higher than in a bath. Water's own path also runs in such a bath, so a barrier above water's doesn't mean that this etchant slows the step. In our own tests, three new searches in place of the one, with an earlier and less thorough way of following them up, moved 102 barriers by 4 kJ/mol (6%) on average, 13 of them by over 10, and by at most 26. Converging and vibrating the structures again in a triple-zeta basis on every atom moved 21 smaller cases' barriers by 1.2 kJ/mol (1.4%) on average, and by at most 4. The forces leave out the grid's response. Adding it, on a finer grid, moved 34 structures' free energies by 0.3 kJ/mol on average (0.4% of a typical barrier), and by at most 3.", "separate_reactants": {"about": "The zero of every level is the cluster alone at 1 mol/L, and the etchant together with its waters at 1 mol/L, each in the continuum.", "cluster": {"centre": "Si2", "centre's_charge": 1.97, "centre's_neighbours": [{"atoms": "Si2–O5", "group": "O(Si), which leaves", "length_ang": 1.618, "bond_order": 0.72, "charge": -1.03, "hydrogen_bonds_accepted": 0}, {"atoms": "Si2–O1", "group": "OH", "length_ang": 1.633, "bond_order": 0.75, "charge": -0.91, "hydrogen_bonds_accepted": 0, "angle_from_the_leaving_atom": 112}, {"atoms": "Si2–O3", "group": "OH", "length_ang": 1.638, "bond_order": 0.75, "charge": -0.92, "hydrogen_bonds_accepted": 0, "angle_from_the_leaving_atom": 105}, {"atoms": "Si2–O4", "group": "OH", "length_ang": 1.633, "bond_order": 0.75, "charge": -0.91, "hydrogen_bonds_accepted": 0, "angle_from_the_leaving_atom": 112}], "highest_filled_eV": -11.136, "lowest_empty_eV": 0.59}, "etchant_with_its_waters": {"molecules": "H₃O⁺ + 2 H₂O", "highest_filled_eV": -12.399}}, "mechanism": "associative: the centre takes a new group, and the bond breaks afterwards", "lowest_path_found": [{"point": "the reactants' complex", "molecules": "Si₂H₆O₄ + H₃O⁺ + 2 H₂O", "free_energy_at_25_C_kJ_per_mol": {"ωB97M-V": 24.9, "PBE0-D3(BJ)": 18.2, "r²SCAN-D4": 19.9, "LC-ωPBE-D3(BJ)": 23.9, "CCSD(T)": 27.5, "ωB97M-V in C-PCM": 27.4}, "energy_without_thermal_terms_by_ωB97M-V_kJ_per_mol": -34.8, "centre": "Si2", "centre's_charge": 1.96, "centre's_neighbours": [{"atoms": "Si2–O5", "group": "O(Si), which leaves", "length_ang": 1.616, "bond_order": 0.73, "charge": -1.02, "hydrogen_bonds_accepted": 0}, {"atoms": "Si2–O1", "group": "OH", "length_ang": 1.651, "bond_order": 0.7, "charge": -0.88, "hydrogen_bonds_accepted": 1, "angle_from_the_leaving_atom": 103}, {"atoms": "Si2–O3", "group": "OH", "length_ang": 1.631, "bond_order": 0.76, "charge": -0.91, "hydrogen_bonds_accepted": 0, "angle_from_the_leaving_atom": 113}, {"atoms": "Si2–O4", "group": "OH", "length_ang": 1.623, "bond_order": 0.78, "charge": -0.93, "hydrogen_bonds_accepted": 0, "angle_from_the_leaving_atom": 113}]}, {"point": "saddle 1", "what": "Between the two ends of its descents, Si2–O9 forms and H18 moves from O8 to O5.", "unstable_mode_per_cm": "188i", "that_mode_mostly_changes": ["O8–H18", "Si2–O9", "O5–H18"], "free_energy_at_25_C_kJ_per_mol": {"ωB97M-V": 77.6, "PBE0-D3(BJ)": 82.0, "r²SCAN-D4": 79.0, "LC-ωPBE-D3(BJ)": 81.8, "CCSD(T)": 82.2, "ωB97M-V in C-PCM": 72.2}, "energy_without_thermal_terms_by_ωB97M-V_kJ_per_mol": 23.1, "centre": "Si2", "centre's_charge": 1.91, "centre's_neighbours": [{"atoms": "Si2–O5", "group": "OH(Si), which leaves", "length_ang": 1.754, "bond_order": 0.5, "charge": -0.87, "hydrogen_bonds_accepted": 0}, {"atoms": "Si2–O1", "group": "OH", "length_ang": 1.625, "bond_order": 0.77, "charge": -0.91, "hydrogen_bonds_accepted": 0, "angle_from_the_leaving_atom": 94}, {"atoms": "Si2–O3", "group": "OH", "length_ang": 1.636, "bond_order": 0.76, "charge": -0.9, "hydrogen_bonds_accepted": 0, "angle_from_the_leaving_atom": 96}, {"atoms": "Si2–O4", "group": "OH", "length_ang": 1.636, "bond_order": 0.76, "charge": -0.91, "hydrogen_bonds_accepted": 0, "angle_from_the_leaving_atom": 95}, {"atoms": "Si2–O9", "group": "OH₂", "length_ang": 2.283, "bond_order": 0.22, "charge": -0.73, "hydrogen_bonds_accepted": 0, "angle_from_the_leaving_atom": 177}], "other_changing_bonds": [{"atoms": "O5–H18", "length_ang": 1.125, "bond_order": 0.49}, {"atoms": "O8–H18", "length_ang": 1.308, "bond_order": 0.33}]}, {"point": "intermediate 1", "what": "an adduct", "molecules": "Si₂H₉O₅⁺ + 2 H₂O", "free_energy_at_25_C_kJ_per_mol": {"ωB97M-V": 72.1, "PBE0-D3(BJ)": 75.6, "r²SCAN-D4": 73.9, "LC-ωPBE-D3(BJ)": 72.6, "CCSD(T)": 74.9, "ωB97M-V in C-PCM": 66.6}, "energy_without_thermal_terms_by_ωB97M-V_kJ_per_mol": 12.7, "centre": "Si2", "centre's_charge": 1.9, "centre's_neighbours": [{"atoms": "Si2–O5", "group": "OH(Si), which leaves", "length_ang": 1.883, "bond_order": 0.41, "charge": -0.84, "hydrogen_bonds_accepted": 0}, {"atoms": "Si2–O1", "group": "OH", "length_ang": 1.648, "bond_order": 0.74, "charge": -0.91, "hydrogen_bonds_accepted": 0, "angle_from_the_leaving_atom": 92}, {"atoms": "Si2–O3", "group": "OH", "length_ang": 1.65, "bond_order": 0.72, "charge": -0.9, "hydrogen_bonds_accepted": 0, "angle_from_the_leaving_atom": 86}, {"atoms": "Si2–O4", "group": "OH", "length_ang": 1.647, "bond_order": 0.74, "charge": -0.91, "hydrogen_bonds_accepted": 0, "angle_from_the_leaving_atom": 92}, {"atoms": "Si2–O8", "group": "OH₂", "length_ang": 1.851, "bond_order": 0.43, "charge": -0.69, "hydrogen_bonds_accepted": 0, "angle_from_the_leaving_atom": 180}], "imaginary_modes_counted_as_real_per_cm": ["71i"]}, {"point": "saddle 2", "what": "Between the two ends of its descents, Si2–O5 breaks and H16 moves from O7 to O9.", "unstable_mode_per_cm": "449i", "that_mode_mostly_changes": ["O9–H16", "O7–H16"], "free_energy_at_25_C_kJ_per_mol": {"ωB97M-V": 79.6, "PBE0-D3(BJ)": 81.8, "r²SCAN-D4": 79.3, "LC-ωPBE-D3(BJ)": 82.0, "CCSD(T)": 85.8, "ωB97M-V in C-PCM": 75.4}, "energy_without_thermal_terms_by_ωB97M-V_kJ_per_mol": 25.1, "centre": "Si2", "centre's_charge": 1.91, "centre's_neighbours": [{"atoms": "Si2–O5", "group": "OH(Si), which leaves", "length_ang": 2.079, "bond_order": 0.28, "charge": -0.82, "hydrogen_bonds_accepted": 0}, {"atoms": "Si2–O1", "group": "OH", "length_ang": 1.646, "bond_order": 0.74, "charge": -0.91, "hydrogen_bonds_accepted": 0, "angle_from_the_leaving_atom": 87}, {"atoms": "Si2–O3", "group": "OH", "length_ang": 1.634, "bond_order": 0.74, "charge": -0.91, "hydrogen_bonds_accepted": 0, "angle_from_the_leaving_atom": 81}, {"atoms": "Si2–O4", "group": "OH", "length_ang": 1.65, "bond_order": 0.73, "charge": -0.92, "hydrogen_bonds_accepted": 0, "angle_from_the_leaving_atom": 83}, {"atoms": "Si2–O7", "group": "OH₂", "length_ang": 1.761, "bond_order": 0.53, "charge": -0.77, "hydrogen_bonds_accepted": 0, "angle_from_the_leaving_atom": 179}], "other_changing_bonds": [{"atoms": "O7–H16", "length_ang": 1.186, "bond_order": 0.43}, {"atoms": "O9–H16", "length_ang": 1.222, "bond_order": 0.4}]}, {"point": "the products' complex", "molecules": "SiH₄O₄ + SiH₄O + H₃O⁺ + H₂O", "energy_without_thermal_terms_by_ωB97M-V_kJ_per_mol": -15.3, "centre": "Si2", "centre's_charge": 1.97, "centre's_neighbours": [{"atoms": "Si2–O5", "group": "OH(Si), which leaves", "length_ang": 3.757, "bond_order": 0, "charge": -0.87, "hydrogen_bonds_accepted": 1}, {"atoms": "Si2–O1", "group": "OH", "length_ang": 1.645, "bond_order": 0.71, "charge": -0.88, "hydrogen_bonds_accepted": 1}, {"atoms": "Si2–O3", "group": "OH", "length_ang": 1.62, "bond_order": 0.78, "charge": -0.93, "hydrogen_bonds_accepted": 0}, {"atoms": "Si2–O4", "group": "OH", "length_ang": 1.624, "bond_order": 0.78, "charge": -0.91, "hydrogen_bonds_accepted": 0}, {"atoms": "Si2–O8", "group": "OH", "length_ang": 1.652, "bond_order": 0.7, "charge": -0.88, "hydrogen_bonds_accepted": 1}]}], "barrier": {"range_over_the_methods_kJ_per_mol": 10.4, "that_range_as_percent_of_ωB97M-V's_barrier": 13, "by_ωB97M-V_it_runs": "from the separate reactants to saddle 2", "its_parts_by_ωB97M-V_kJ_per_mol": {"energy_in_a_vacuum": -40.6, "the_continuum": 65.7, "zero_point_energy": 2.1, "thermal_enthalpy": -1.8, "minus_T_times_entropy": 54.1}, "the_same_rise_by_the_structures'_B3LYP-D4_kJ_per_mol": 91.2}, "rates": [{"celsius": 25, "barrier_by_ωB97M-V_kJ_per_mol": 79.6, "log10_of_the_rate_per_second_with_1_mol_per_L_of_etchant": {"ωB97M-V": -1.1, "PBE0-D3(BJ)": -1.6, "r²SCAN-D4": -1.1, "LC-ωPBE-D3(BJ)": -1.6, "CCSD(T)": -2.2, "ωB97M-V in C-PCM": -0.4}, "log10_of_the_dilute_rate_constant_from_the_separate_reactants_by_ωB97M-V_L_per_mol_s": -1.1}, {"celsius": 80, "barrier_by_ωB97M-V_kJ_per_mol": 89.5, "log10_of_the_rate_per_second_with_1_mol_per_L_of_etchant": {"ωB97M-V": -0.4, "PBE0-D3(BJ)": -0.7, "r²SCAN-D4": -0.3, "LC-ωPBE-D3(BJ)": -0.7, "CCSD(T)": -1.3, "ωB97M-V in C-PCM": 0.3}}, {"celsius": 160, "barrier_by_ωB97M-V_kJ_per_mol": 103.6, "log10_of_the_rate_per_second_with_1_mol_per_L_of_etchant": {"ωB97M-V": 0.5, "PBE0-D3(BJ)": 0.2, "r²SCAN-D4": 0.5, "LC-ωPBE-D3(BJ)": 0.2, "CCSD(T)": -0.3, "ωB97M-V in C-PCM": 1.0}}], "net_reaction": {"about": "That bond's reaction with the neutral reagent, between separate molecules in the continuum with no explicit water, each at 1 mol/L but for water, which is pure. Against eight measured equilibria, ωB97M-V's net reactions are 28 kJ/mol (109%) too favourable for the four in which HF replaces a borate's OH, and 6 (47%) off on average for the rest.", "smiles": "O + O[Si](O)(O)O[SiH3] >> O[SiH3] + O[Si](O)(O)O", "free_energy_at_25_C_kJ_per_mol": {"ωB97M-V": 4.7, "PBE0-D3(BJ)": 5.0, "r²SCAN-D4": 3.9, "LC-ωPBE-D3(BJ)": 6.6, "CCSD(T)": 7.1, "ωB97M-V in C-PCM": 5.4}, "energy_without_thermal_terms_by_ωB97M-V_kJ_per_mol": 17.2}, "other_saddles_or_held_points": {"about": "These are the structures' own B3LYP-D4 energies, with no thermal terms, above the reactants' complex. None is on the paths above.", "list": [{"between": ["the products' complex", "an adduct"], "is_a_saddle": true, "energy_kJ_per_mol": 78.2, "changing_bonds_ang": ["Si–O 2.22"]}, {"between": ["intermediate 1", "an adduct"], "is_a_saddle": true, "energy_kJ_per_mol": 83.9, "changing_bonds_ang": ["O–H 1.25", "O–H 1.17"]}]}, "starts_in_the_search": 9145, "series": ["Si–OSiH₃, with OH or F on the centre, in which what changes is the number of F groups on the centre", "Si–OSiH₃, with OH or OSiH₃ on the centre, in which what changes is the number of OSiH₃ groups on the centre", "Si(OH)₂–OSiH₃, with OH or O⁻ on the centre, in which what changes is the number of O⁻ groups on the centre", "Si(OH)₃ bound to another Si through O, in which what changes is the group that leaves", "Si–OSiH₃, with OH or CH₃ on the centre, in which what changes is the number of CH₃ groups on the centre", "Si–OSiH₃, with OH or H on the centre, in which what changes is the number of H groups on the centre", "Si–OSiH₃, with OH or NH₂ on the centre, in which what changes is the number of NH₂ groups on the centre", "Si(OH)₃ bound to SiH₃ through a bridge, in which what changes is the bridge", "Si(OH)₃–OSiH₃ with each etchant"], "structures_ang": {"the separate cluster": ["O -1.291 1.929 0.038", "Si -0.788 0.436 0.470", "O 0.247 0.451 1.739", "O -2.203 -0.311 0.795", "O 0.019 -0.307 -0.720", "Si 1.414 -0.958 -1.309", "H -0.630 2.605 -0.171", "H -0.037 0.858 2.571", "H -2.192 -1.245 1.052", "H 2.207 0.100 -1.977", "H 2.203 -1.549 -0.201", "H 1.050 -2.008 -2.287"], "the reactants' complex": ["O -0.752 1.442 -1.562", "Si -0.593 1.812 0.039", "O -1.285 3.248 0.386", "O 0.951 2.002 0.502", "O -1.312 0.563 0.770", "Si -1.388 -0.622 1.910", "O -0.612 -1.175 -2.238", "O 2.295 -0.386 0.676", "O 1.058 -2.184 -0.737", "H -0.406 2.058 -2.225", "H -2.191 3.419 0.086", "H 1.510 1.190 0.557", "H -2.502 -0.322 2.839", "H -1.632 -1.915 1.231", "H -0.109 -0.682 2.658", "H -0.677 -0.199 -2.069", "H 0.322 -1.724 -1.395", "H -0.337 -1.272 -3.164", "H 3.233 -0.345 0.422", "H 2.296 -0.639 1.615", "H 0.600 -2.792 -0.128", "H 1.531 -1.479 -0.174"], "saddle 1": ["O -0.946 -0.249 -0.944", "Si 0.165 -0.273 0.241", "O -0.170 0.460 1.665", "O 1.399 -1.346 0.199", "O 1.102 1.050 -0.428", "Si 0.623 2.138 -1.658", "O -3.282 -1.539 -0.368", "O 3.306 1.445 0.523", "O -1.009 -2.064 1.034", "H -1.829 -0.675 -0.839", "H -0.720 -0.007 2.310", "H 1.205 -2.244 0.505", "H -0.664 2.746 -1.273", "H 1.710 3.138 -1.677", "H 0.538 1.415 -2.939", "H -3.673 -2.170 -0.993", "H -4.023 -1.006 -0.037", "H 2.119 1.215 0.024", "H 3.244 1.643 1.474", "H 3.865 0.651 0.452", "H -1.009 -2.279 1.980", "H -1.950 -2.051 0.744"], "intermediate 1": ["O -0.801 1.730 0.796", "Si -0.501 0.382 -0.102", "O -1.274 -1.032 0.257", "O 0.558 0.438 -1.362", "O 0.830 -0.209 1.093", "Si 0.877 -1.685 1.946", "O -2.196 -0.236 -3.497", "O -1.800 0.969 -1.283", "O 2.739 1.411 1.372", "H -0.375 1.784 1.664", "H -2.118 -1.230 -0.174", "H 1.435 0.057 -1.213", "H 2.153 -1.611 2.691", "H 0.896 -2.808 0.991", "H -0.265 -1.757 2.876", "H 1.635 0.440 1.231", "H -1.593 0.079 -4.191", "H -2.021 -1.189 -3.425", "H -1.952 0.478 -2.174", "H -2.659 1.248 -0.925", "H 2.837 1.719 2.289", "H 3.598 1.021 1.140"], "saddle 2": ["O 0.551 -0.663 -2.243", "Si -0.438 -0.207 -1.008", "O 0.061 -0.281 0.546", "O -2.065 -0.189 -1.283", "O -0.770 -2.229 -0.661", "Si -0.270 -3.066 0.733", "O -0.129 1.507 -1.274", "O 1.588 1.574 1.920", "O 0.202 3.222 0.381", "H 0.629 -1.611 -2.421", "H 0.638 0.401 0.957", "H -2.422 0.669 -1.559", "H -0.996 -2.579 1.921", "H 1.190 -2.918 0.867", "H -0.627 -4.477 0.463", "H -0.003 2.368 -0.468", "H -1.393 -2.673 -1.263", "H 0.153 1.800 -2.155", "H 1.458 1.524 2.881", "H 2.551 1.589 1.789", "H -0.637 3.493 0.793", "H 0.730 2.744 1.083"], "the products' complex": ["O -0.590 -0.488 1.667", "Si -0.827 -1.797 0.700", "O 0.543 -2.510 0.210", "O -1.742 -2.850 1.532", "O 0.183 1.809 0.395", "Si -0.058 3.376 0.916", "O 0.093 0.567 -1.839", "O -1.554 -1.186 -0.652", "O 2.081 -1.072 -1.626", "H -0.214 -0.609 2.554", "H 1.138 -2.049 -0.427", "H -1.886 -3.746 1.192", "H 0.711 3.620 2.160", "H -1.498 3.624 1.168", "H 0.433 4.236 -0.181", "H -0.633 -0.073 -1.574", "H 0.940 -0.004 -1.855", "H 2.900 -0.695 -1.264", "H 2.348 -1.554 -2.428", "H -2.456 -0.830 -0.588", "H -0.090 1.046 0.965", "H 0.178 1.186 -1.025"]}, "run_times": ["search by a learned potential (OrbMol-v2) plus a model of solvation, 3 runs (10 to 22 atoms): 74 to 1,082 s each on 16 vCPUs (AMD EPYC).", "convergence of saddles, with the descents to their ends, by B3LYP-D4 in C-PCM water, in PySCF, 4 runs (22 atoms): 418 to 1,058 s each on 8 vCPUs (AMD EPYC).", "relaxation of the lowest candidates by B3LYP-D4 in C-PCM water, in PySCF, 4 runs (22 atoms): 73 to 311 s each on 8 vCPUs (AMD EPYC, Intel Xeon).", "vibrations by B3LYP-D4 in C-PCM water, in PySCF, 5 runs (22 atoms): 341 to 568 s each on 16 vCPUs (AMD EPYC).", "def2-TZVPD single points in PySCF, in four functionals in SMD water, and in ωB97M-V also in C-PCM and a vacuum, 12 runs (3 to 22 atoms): 18 to 628 s each on 4 vCPUs (AMD EPYC, Intel Xeon).", "relaxation of the lowest candidates by B3LYP-D4 in C-PCM water, in PySCF, 5 runs (3 to 12 atoms): 17 to 195 s each on 4 vCPUs (AMD EPYC, Intel Xeon).", "vibrations by B3LYP-D4 in C-PCM water, in PySCF, 5 runs (3 to 12 atoms): 7 to 177 s each on 4 vCPUs (AMD EPYC).", "search by a learned potential (OrbMol-v2) plus a model of solvation, 3 runs (3 to 9 atoms): 10 to 208 s each on 4 vCPUs (AMD EPYC)."]}